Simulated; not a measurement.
{"what": "The least recoil energy that knocks SiF off a surface, as in sputtering and in the ion step of plasma atomic layer etching", "surface": "β-Si₃N₄(0001) with 6.0 F and 6.0 NH per nm²", "kick": "It's given to the group SiF, led by its Si, 50° from the outward normal, towards one azimuth that was drawn at random from those with no atom straight ahead. All its atoms get the same velocity, whereas a real collision usually hits one. Of a recoil of the Si alone, only 60% would be the motion of the group as a whole, so its threshold could be quite different.", "series": "Other records change the material, its ending, the modifier, its coverage, the kicked atoms or the angle.", "method": "Born–Oppenheimer molecular dynamics in plane-wave PAW DFT, with r²SCAN in VASP, a cutoff of 400 eV and no dipole correction. It has Γ alone, Gaussian smearing of 0.08 eV, whose free energy it follows, and the PAW files F, H, N and Si.", "search": "The kicked atoms are given one common velocity, and the rest start still, at 0 K. Velocity Verlet moves them on VASP's forces, with no thermostat and a time step that keeps each move under about 0.1 Å. As bonds stretch, the electrons are solved again from spin-polarised starts, and a lower state is taken. A trial near the threshold then goes back to about where that state became the lower. The energy that it still gains is added to the outward motion of the kicked atoms and their ligands. A trial ends once the leading atom has turned back, or has come clear, with whatever it carries, by 2.5 Å more than the covalent radii's sum and at least 4 Å, or by 0.8 Å less once it's over the whole slab and pulled by under 0.2 eV/Å. One that does neither in 1.6 ps or 700 steps, or that nears the slab's next image, counts as not leaving. One that is clear counts as leaving if it has energy to spare. That is its kinetic energy along the normal, less the binding that remains and the numerical drift of the total energy, of which a hot molecule, or one with atoms that weren't kicked, is charged only its rise's share. The binding comes from the slab and the fragment calculated apart, each neutral and as it stands. Kicks are tried until one that takes it off and one that doesn't lie within 6%. That assumes that a stronger kick never does less, which can fail where the atom runs into others or can take them with it. Where that seemed likely, a weaker kick was tried too.", "limits": "This is one site and one direction, and counts only the first flight. What leaves is taken to be neutral, and the electrons stay in their lowest state that was found. Their total spin is free to change, which a real flight may be too quick for, and would then cost more. There are no vibrations, which would spread the threshold, and no spin–orbit coupling, which would lower it for a heavy open-shell atom. It isn't the ion energy at which sputtering begins, since an ion passes on only part of its energy, and that has to be turned outwards.", "check_against_measurements": "Three thresholds in r²SCAN were checked against electron-beam damage. A threshold's largest part is the energy to free an atom, which was checked by 24 elements' cohesive energies, without zero-point or spin–orbit terms. In r²SCAN those are a mean of 0.36 eV (6%) off, and the differences between elements 0.51 eV (25%), of which 94% have the right sign. The three thresholds meet the marks that were set beforehand, and those differences miss theirs, of 20%. Neither check has a surface of this sort, so it's unchecked.", "slab": "F₉H₂₇N₆₀Si₄₅, over 150 Å². The slab was cut from the bulk crystal, with five atomic planes. Its lowest layers are held at the bulk's places, and their cut bonds are capped with H. Its top was annealed with the learned potential PET-MAD-S 1.6, and r²SCAN+rVV10 then chose among several forms. The crystal's own narrow channels run straight through the slab, to its held back. Its lowest empty level lies at its back. Its lattice is r²SCAN+rVV10's, from our DFT code. Its free atoms were relaxed in r²SCAN in VASP, to a largest force of 0.04 eV/Å.", "threshold_in_r²SCAN": {"eV": 26.8, "between_eV": [26.8, 27.73], "found": "where the spare energy vanishes, by interpolation", "the_Si_leaves_just_above_it_as": "SiF", "ratio_to_the_frozen_removal_energy": 2.03, "note": "After a kick of 26.8 eV, SiF comes clear, but too slowly along the normal to get away. It then still has 4.3 eV of sideways motion, and wasn't followed further, so it might bounce off, and a kick under this threshold remove it in the end."}, "the_kicked_atoms": {"about": "In r²SCAN, before the kick. Bonds are judged by distance, up to 1.25 times the covalent radii's sum, but none is counted between a compound's cations, and only one for an H on a non-metal. Bader's charges scatter by about 0.1 e between like atoms.", "kicked_mass_Da": 47.1, "depth_of_the_Si_under_the_highest_atom_Å": 1.28, "bonds_to_the_rest_Å": {"Si–N": [1.69, 1.71, 1.72]}, "bonds_within_the_group_Å": {"Si–F": [1.6]}, "in_the_way": "Going straight, a kicked Si would pass 1.31 Å from N 93. They're 1.71 Å apart at rest, and their covalent radii sum to 1.82. So it probably has to squeeze past, and the threshold may not be a measure of its bonds alone.", "Bader_charges_e": {"the_kicked_Si": 3.13, "the_whole_group": 2.27, "mean_of_the_atoms_that_hold_it": {"N": -2.2}}, "the_slab's_gap_on_these_k_points_eV": 4.95}, "frozen_removal_energy": {"about": "The energy to take the kicked atoms far away with every atom frozen, theirs and the slab's, as single points on the r²SCAN structure. The slab and the free atoms are each neutral, and each the lowest that a few starting spins led to. The other methods start from r²SCAN's electronic states, and only rVV10 has long-range dispersion. Nothing relaxes, so it's more than a desorption energy.", "eV": {"r²SCAN": 13.22, "r²SCAN+rVV10": 13.46, "PBEsol": 13.35, "RPBE": 11.87, "HSE06": 13.37}, "the_methods": "agree that it costs energy", "spread_eV": 1.58, "spread_%_of_r²SCAN's": 12.0, "moments_in_r²SCAN_μB": {"free SiF": 1, "the slab that is left": 3.0}}, "trials_in_r²SCAN": [{"kick_eV": 26.8, "outcome": "SiF comes clear, but would fall back", "after_fs": 169, "steps_calculated": 148, "highest_rise_of_the_group's_centre_Å": 4.08, "kinetic_energy_along_the_normal_eV": 0.26, "binding_that_remains_eV": 0.26, "spare_eV": -0.04, "gained_by_changes_of_spin_state_eV": 0.04, "drift_of_the_total_energy_%_of_the_kick": 0.6}, {"kick_eV": 27.73, "outcome": "SiF leaves", "after_fs": 107, "steps_calculated": 101, "highest_rise_of_the_group's_centre_Å": 3.98, "kinetic_energy_along_the_normal_eV": 1.57, "binding_that_remains_eV": 0.23, "spare_eV": 1.26, "gained_by_changes_of_spin_state_eV": 0.04, "drift_of_the_total_energy_%_of_the_kick": 0.6}, {"kick_eV": 29.25, "outcome": "SiF leaves", "after_fs": 94, "steps_calculated": 89, "highest_rise_of_the_group's_centre_Å": 3.99, "kinetic_energy_along_the_normal_eV": 2.3, "binding_that_remains_eV": 0.05, "spare_eV": 2.17, "gained_by_changes_of_spin_state_eV": 0.36, "drift_of_the_total_energy_%_of_the_kick": 0.6}], "the_slowest_flight_that_left": {"about": "In r²SCAN, after the kick of 27.73 eV. The rise, the kinetic energy and the pull are along the normal, for the centre of mass of the kicked atoms with any ligands that hung on them, less any that have broken away. Their moment is that within the PAW spheres, which hold only part of it.", "columns": ["fs", "rise_Å", "kinetic_energy_eV", "the_cell's_potential_energy_eV", "pull_back_eV_per_Å", "moment_μB"], "rows": [[7.63, 0.5, 9.59, 5.42, 4.53, 0.0], [16.32, 1.01, 7.01, 9.66, 3.76, 0.29], [26.3, 1.51, 5.22, 11.38, 3.8, 0.34], [38.73, 2.02, 3.27, 14.4, 3.49, 0.26], [53.32, 2.52, 2.47, 15.36, 1.39, 0.01], [70.2, 3.01, 1.84, 16.56, 0.95, 0.03], [89.52, 3.52, 1.6, 17.54, 0.05, 0.29]], "hardest_pull_eV_per_Å": 5.98, "at_a_rise_of_Å": 0.86, "as_SiF_comes_clear": {"angle_from_the_normal_deg": 61, "kinetic_energy_of_its_sideways_motion_eV": 4.95, "kinetic_energy_of_its_rotation_and_vibration_eV": 1.25, "kinetic_energy_of_the_slab_eV": 3.75, "largest_move_of_an_atom_of_the_slab_Å": 1.53}}, "tests_of_the_method": {"The frozen removal energy in r²SCAN on a shifted 2×2 mesh": {"eV": 13.21, "difference_eV": 0.0, "difference_%": 0.0}}, "structure": {"about": "In Å, with atoms counted from 0.", "cell": [[13.158, 0.0, 0.0], [-6.579, 11.395, 0.0], [0.0, 0.0, 22.3]], "symbols": ["Si", "Si", "Si", "Si", "Si", "Si", "Si", "Si", "Si", "N", "N", "N", "N", "N", "N", "N", "N", "N", "N", "N", "N", "Si", "Si", "Si", "Si", "Si", "Si", "Si", "Si", "Si", "N", "N", "N", "N", "N", "N", "N", "N", "N", "N", "N", "N", "Si", "Si", "Si", "Si", "Si", "Si", "Si", "Si", "Si", "N", "N", "N", "N", "N", "N", "N", "N", "N", "N", "N", "N", "Si", "Si", "Si", "Si", "Si", "Si", "Si", "Si", "Si", "N", "N", "N", "N", "N", "N", "N", "N", "N", "N", "N", "N", "Si", "Si", "Si", "Si", "Si", "Si", "Si", "Si", "Si", "N", "N", "N", "N", "N", "N", "N", "N", "N", "N", "N", "N", "H", "H", "H", "H", "H", "H", "H", "H", "H", "H", "H", "H", "H", "H", "H", "H", "H", "H", "H", "H", "H", "H", "H", "H", "H", "H", "H", "F", "F", "F", "F", "F", "F", "F", "F", "F"], "positions": [[1.52, 2.207, 3.197], [1.52, 9.804, 3.197], [8.099, 6.006, 3.197], [3.908, 4.011, 3.197], [10.487, 0.212, 3.197], [-2.672, 7.809, 3.197], [1.152, 5.177, 3.197], [7.731, 1.378, 3.197], [7.731, 8.975, 3.197], [2.193, 3.798, 3.197], [8.772, 0.0, 3.197], [-4.386, 7.597, 3.197], [-0.203, 9.989, 3.197], [6.376, 6.19, 3.197], [-0.203, 2.392, 3.197], [4.609, 2.426, 3.197], [4.609, 10.023, 3.197], [-1.97, 6.225, 3.197], [-4.406, 10.375, 3.197], [2.173, 6.577, 3.197], [8.752, 2.779, 3.197], [5.059, 1.591, 4.649], [5.059, 9.188, 4.649], [-1.52, 5.39, 4.649], [-3.908, 11.183, 4.649], [2.672, 7.384, 4.649], [9.251, 3.586, 4.649], [-1.152, 10.017, 4.649], [5.427, 6.218, 4.649], [-1.152, 2.42, 4.649], [4.386, 0.0, 4.649], [4.386, 7.597, 4.649], [-2.193, 3.798, 4.649], [0.203, 5.205, 4.649], [6.782, 1.406, 4.649], [6.782, 9.003, 4.649], [1.97, 1.372, 4.649], [1.97, 8.969, 4.649], [8.549, 5.171, 4.649], [4.406, 4.818, 4.649], [10.985, 1.02, 4.649], [-2.173, 8.617, 4.649], [1.51, 2.211, 6.091], [1.51, 9.808, 6.09], [8.089, 6.01, 6.09], [3.909, 4.0, 6.091], [10.489, 0.202, 6.091], [-2.669, 7.799, 6.09], [1.159, 5.184, 6.09], [7.739, 1.386, 6.09], [7.739, 8.983, 6.091], [2.193, 3.798, 6.103], [8.772, 0.0, 6.103], [-4.386, 7.597, 6.103], [-0.219, 9.982, 6.104], [6.36, 6.183, 6.105], [-0.219, 2.385, 6.105], [4.623, 2.416, 6.105], [4.623, 10.013, 6.104], [-1.956, 6.215, 6.104], [-4.404, 10.393, 6.105], [2.174, 6.594, 6.104], [8.753, 2.796, 6.104], [5.077, 1.589, 7.57], [5.076, 9.185, 7.57], [-1.503, 5.387, 7.57], [-3.914, 11.199, 7.57], [2.664, 7.4, 7.57], [9.243, 3.602, 7.57], [-1.162, 10.003, 7.57], [5.417, 6.204, 7.57], [-1.162, 2.406, 7.57], [4.386, 0.0, 7.677], [4.386, 7.597, 7.677], [-2.193, 3.798, 7.676], [0.214, 5.17, 7.536], [6.793, 1.371, 7.536], [6.793, 8.968, 7.536], [1.995, 1.399, 7.536], [1.995, 8.996, 7.536], [8.574, 5.198, 7.536], [4.37, 4.827, 7.536], [10.949, 1.028, 7.536], [-2.209, 8.625, 7.536], [1.546, 2.218, 8.98], [1.546, 9.815, 8.98], [8.124, 6.017, 8.98], [3.885, 4.028, 8.98], [10.465, 0.229, 8.98], [-2.694, 7.826, 8.98], [1.149, 5.149, 8.979], [7.728, 1.351, 8.979], [7.728, 8.948, 8.979], [2.193, 3.798, 9.135], [8.773, 0.0, 9.135], [-4.386, 7.597, 9.135], [-0.141, 9.947, 8.944], [6.438, 6.149, 8.944], [-0.141, 2.35, 8.944], [4.615, 2.501, 8.944], [4.615, 10.098, 8.944], [-1.965, 6.299, 8.944], [-4.475, 10.343, 8.944], [2.105, 6.545, 8.944], [8.684, 2.746, 8.944], [4.546, 1.866, 2.36], [4.546, 9.463, 2.36], [-2.033, 5.664, 2.36], [-3.89, 10.602, 2.359], [2.69, 6.803, 2.359], [9.268, 3.005, 2.359], [-0.657, 10.323, 2.36], [5.922, 6.525, 2.36], [-0.657, 2.727, 2.36], [1.971, 1.461, 2.0], [1.971, 9.058, 2.0], [8.55, 5.26, 2.0], [4.328, 4.775, 2.0], [10.907, 0.976, 2.0], [-2.251, 8.573, 2.0], [0.28, 5.159, 2.0], [6.859, 1.361, 2.0], [6.859, 8.958, 2.0], [4.643, 1.978, 9.814], [4.64, 9.573, 9.814], [-1.939, 5.775, 9.814], [-4.035, 10.629, 9.814], [2.547, 6.829, 9.813], [9.124, 3.032, 9.814], [-0.609, 10.185, 9.814], [5.971, 6.391, 9.813], [-0.608, 2.59, 9.813], [2.047, 1.398, 10.263], [2.047, 8.996, 10.263], [8.625, 5.197, 10.263], [4.343, 4.872, 10.263], [10.923, 1.074, 10.263], [-2.236, 8.67, 10.263], [0.192, 5.122, 10.264], [6.771, 1.324, 10.264], [6.771, 8.922, 10.264]], "held_atoms": [0, 1, 2, 3, 4, 5, 6, 7, 8, 9, 10, 11, 12, 13, 14, 15, 16, 17, 18, 19, 20, 21, 22, 23, 24, 25, 26, 27, 28, 29, 30, 31, 32, 33, 34, 35, 36, 37, 38, 39, 40, 41, 105, 106, 107, 108, 109, 110, 111, 112, 113, 114, 115, 116, 117, 118, 119, 120, 121, 122], "kicked_atoms": [84, 132], "direction_of_the_kick": [0.676, 0.361, 0.643], "moves_of_over_0.2_Å_by_the_end_of_the_trial_at_27.73_eV": {"N 59": [0.23, 0.06, 0.09], "N 72": [0.03, 0.04, 0.21], "N 75": [0.1, -0.13, 0.13], "Si 84": [4.97, 1.46, 4.74], "Si 87": [0.29, 0.13, 0.27], "Si 90": [0.11, 0.01, 0.21], "N 93": [0.33, 0.29, 0.76], "N 97": [0.1, 0.33, -0.05], "N 98": [0.23, 0.08, -0.12], "N 99": [0.48, 0.15, 0.02], "N 103": [0.04, 0.17, 0.15], "H 123": [1.17, 0.41, -0.18], "H 125": [0.23, 0.14, 0.11], "H 127": [0.28, 0.04, 0.02], "H 130": [0.13, 0.39, -0.06], "H 131": [0.87, -1.11, -0.62], "F 132": [4.79, 3.73, 2.85], "F 135": [0.75, 0.03, 0.15], "F 138": [0.07, 0.22, 0.23], "F 139": [0.25, -0.03, 0.2]}}, "run_times": ["r²SCAN relaxation in VASP (141 atoms): 1,030 s on 32 vCPUs (AMD EPYC).", "single point in VASP (r²SCAN), 7 runs (139 to 141 atoms): 100 to 1,540 s each on 32 vCPUs (AMD EPYC).", "single points of a free atom or molecule in VASP, in several spin states (r²SCAN), 4 runs (2 atoms): 32 to 43 s each on 16 vCPUs (AMD EPYC, Intel Xeon).", "a leg of a r²SCAN trajectory in VASP, 11 runs (141 atoms): 2,467 to 5,491 s each on 32 vCPUs (AMD EPYC, Intel Xeon).", "single points in VASP (r²SCAN, r²SCAN+rVV10, PBEsol, RPBE), 2 runs (139 to 141 atoms): 120 to 239 s each on 32 vCPUs (Intel Xeon).", "single points of a free atom or molecule in VASP, in several spin states (r²SCAN, r²SCAN+rVV10, PBEsol, RPBE) (2 atoms): 60 s on 16 vCPUs (AMD EPYC).", "r²SCAN single point in VASP, with Bader's charges by critic2 (141 atoms): 157 s on 32 vCPUs (AMD EPYC).", "single points in VASP (r²SCAN, HSE06), 2 runs (139 to 141 atoms): 842 to 1,455 s each on 32 vCPUs (AMD EPYC).", "single points of a free atom or molecule in VASP, in several spin states (r²SCAN, HSE06) (2 atoms): 52 s on 16 vCPUs (AMD EPYC)."]}